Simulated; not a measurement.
{"formula": "C15H11NOS2", "space_group": "P-1", "property": "orbital make-up of the electronic states", "method": {"name": "r²SCAN+rVV10, with Löwdin's projections of the states", "program": "our DFT code", "known_error": "In our tests on 61 crystals, our DFT code and VASP agreed within 0.05 eV on a centre and 1 point on a share nine times in ten, but another choice of orbitals often changes a share by 10 to 60% of itself, and typically moves a centre by 0.1 eV, or by 0.3 for an early metal's d and 0.7 for a metal's p."}, "notes": ["Our DFT code projects the states on free atoms' orbitals, made orthogonal by Löwdin's method, and our own script averages over energy, so counts and shares are approximate.", "A shell's centre is the mean energy of the middle 80% of its filled states, over all its element's atoms, and its marks are the means around their 10% and 90% points. Its count includes its share of the bonds, so a formally empty shell has one too.", "What a shell has below the lowest energy that is counted, as in the 2s bands of N, O and F, is left out, so its count can be short.", "Energies are from the valence-band top, and states are counted down to −12 eV. A shell may have gaps between its marks, so its centre is a mean and needn't be a level. Weight in a distant band can pull a mark far out, and the centre too.", "The shares of the highest filled and the lowest empty state are means over any states that are degenerate with them. Those within 0.3 eV can differ, since a flatter band nearby can outweigh that state.", "The rest of the states lies in shells that aren't named, such as most elements' outer s, or in no orbital, as between the atoms.", "The remaining notes are on the crystal's structure and ground state.", "In a crystal of molecules, the gap in r²SCAN+rVV10 was typically 35 to 45% narrower than by G₀W₀ in our tests."], "structure": {"cell": {"a": 5.542, "b": 9.475, "c": 12.05, "alpha": 85.32, "beta": 88.01, "gamma": 85.29}, "sites": [["C", "2i", 0.0169, 0.201, 0.4017], ["C", "2i", 0.0219, 0.3331, 0.4615], ["C", "2i", 0.0248, 0.9485, 0.2957], ["C", "2i", 0.1744, 0.0099, 0.6374], ["C", "2i", 0.1777, 0.8839, 0.5856], ["C", "2i", 0.2135, 0.1583, 0.3331], ["C", "2i", 0.2181, 0.0342, 0.2796], ["C", "2i", 0.2845, 0.3256, 0.0166], ["C", "2i", 0.2703, 0.7599, 0.877], ["C", "2i", 0.3, 0.6996, 0.2731], ["C", "2i", 0.3626, 0.4026, 0.1013], ["C", "2i", 0.3652, 0.569, 0.2172], ["C", "2i", 0.3511, 0.8341, 0.9608], ["C", "2i", 0.4295, 0.2084, 0.9866], ["C", "2i", 0.414, 0.6407, 0.8469], ["H", "2i", 0.0936, 0.4187, 0.4071], ["H", "2i", 0.14, 0.3144, 0.5332], ["H", "2i", 0.1583, 0.6307, 0.5083], ["H", "2i", 0.1162, 0.3599, 0.9755], ["H", "2i", 0.1006, 0.7923, 0.837], ["H", "2i", 0.3246, 0.0766, 0.6253], ["H", "2i", 0.2409, 0.9257, 0.9876], ["H", "2i", 0.3304, 0.8531, 0.5316], ["H", "2i", 0.3656, 0.2235, 0.3216], ["H", "2i", 0.3712, 0.0041, 0.2257], ["H", "2i", 0.3745, 0.149, 0.9199], ["O", "2i", 0.4282, 0.7388, 0.3425], ["N", "2i", 0.2423, 0.5216, 0.1401], ["S", "2i", 0.0248, 0.7914, 0.2261], ["S", "2i", 0.3613, 0.5261, 0.7483]], "relaxed_in": "r²SCAN+rVV10", "starting_structure": "a measured one from the Crystallography Open Database"}, "values": {"filled_shells": {"C 2p": {"electrons_per_atom": 2.8, "centre_eV": -4.61, "lower_mark_eV": -9.1, "upper_mark_eV": -0.8}, "H 1s": {"electrons_per_atom": 0.7, "centre_eV": -5.32, "lower_mark_eV": -9.5, "upper_mark_eV": -2.8}, "O 2p": {"electrons_per_atom": 4.5, "centre_eV": -3.82, "lower_mark_eV": -6.9, "upper_mark_eV": -0.9}, "N 2p": {"electrons_per_atom": 3.5, "centre_eV": -3.86, "lower_mark_eV": -8.6, "upper_mark_eV": -1.2}, "S 3p": {"electrons_per_atom": 3.8, "centre_eV": -3.1, "lower_mark_eV": -7.2, "upper_mark_eV": -0.5}}, "shares_within_0.3_eV_of_the_valence_band_top_percent": {"C 2p": 62, "S 3p": 27, "N 2p": 3, "O 2p": 3, "H 1s": 2, "the rest": 2}, "shares_within_0.3_eV_of_the_conduction_band_bottom_percent": {"C 2p": 50, "S 3p": 16, "N 2p": 16, "O 2p": 15, "the rest": 4}, "shares_of_the_highest_filled_state_percent": {"C 2p": 60, "S 3p": 31, "O 2p": 3, "N 2p": 2, "H 1s": 2, "the rest": 2}, "shares_of_the_lowest_empty_state_percent": {"C 2p": 51, "N 2p": 17, "O 2p": 14, "S 3p": 14, "the rest": 4}}, "ground_state": {"method": "r²SCAN+rVV10", "program": "our DFT code", "energy_above_hull_meV_per_atom": 196, "magnetic_order": "none"}, "notes_on_the_results": {"notes": ["The remaining notes are on the crystal's structure and ground state.", "Its volume ends 8% smaller than in the measured structure from which it began. The calculation leaves out thermal and zero-point expansion."]}, "run_times": {"this_property": ["Our DFT code, r²SCAN+rVV10 single point with density of states (60 atoms, 45 k-points, 300-point k-mesh for the density of states): 82 s on 16 vCPUs (AMD EPYC)."]}}